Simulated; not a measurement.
{"formula": "CrMn2AlB4", "space_group": "Pmmm", "property": "magnetic ground state among collinear orders", "method": {"name": "r²SCAN", "program": "dft", "known_error": "On metals of V to Ni other than oxides and halides in our tests, it told rightly whether a magnet has a net moment or is an antiferromagnet in 82 of 96, made strong magnets' net moments 14% too large on average, and gave moments to 13 of 22 that have no magnetic order. Its competing phases and elements may have used any of our builds. Put on one zero, their energies agreed within 0.13 meV per atom in nine of ten, but about one magnetic run in fifty ended in another state."}, "notes": ["The moments are spins alone, and a site's is that within a sphere whose radius is about 0.4 of its atom's shortest bond.", "Plain r²SCAN's moments in the antiferromagnetic metals that we tested were about right where the measured ones are large, but 1 to 2 μB too high where those are about 2 μB or less. Plain r²SCAN also gives moments, small or large, to many metals that have no magnetic order."], "caution": "Some of these results are doubtful; see the notes after them.", "structure": {"cell": {"a": 2.968, "b": 2.982, "c": 8.119}, "sites": [["Cr", "1a", 0, 0, 0], ["Mn", "2r", 0, 0.5, 0.3029], ["Al", "1d", 0.5, 0, 0.5], ["B", "2s", 0.5, 0, 0.2185], ["B", "2t", 0.5, 0.5, 0.1071]], "relaxed_in": "r²SCAN", "starting_structure": "a calculated one, made by putting other elements into a structure from the Materials Project or the Crystallography Open Database and relaxing it with the learned potential PET-OMat"}, "values": {"magnetic_order": "antiferromagnetic", "kind_of_order_is_decided_in_this_method": true, "net_moment_μB_per_formula_unit": 0.0, "site_moments_μB": {"Cr": [1.93, -1.93], "Mn": [2.51, -2.51]}, "list_of_orders": [{"order": "the ground state's order (spins opposed in none of the Cr–Mn pairs at 2.79 Å, all of the Cr–Cr pairs at 3.03 Å, none of the Mn–Mn pairs at 3.25 Å and none at 4.74 Å)", "energy_meV_per_magnetic_atom": -54}, {"order": "spins opposed in all of the Cr–Mn pairs at 2.79 Å, all of the Cr–Cr pairs at 3.03 Å, none of the Mn–Mn pairs at 3.25 Å and none at 4.74 Å", "energy_meV_per_magnetic_atom": -29}, {"order": "spins opposed in none of the Cr–Mn pairs at 2.79 Å, all of the Cr–Cr pairs at 3.03 Å, all of the Mn–Mn pairs at 3.25 Å and none at 4.74 Å", "energy_meV_per_magnetic_atom": -15.1}, {"order": "Cr opposed to Mn (spins opposed in all of the Cr–Mn pairs at 2.79 Å, none of the Cr–Cr pairs at 3.03 Å, none of the Mn–Mn pairs at 3.25 Å and none at 4.74 Å)", "energy_meV_per_magnetic_atom": 0}]}, "ground_state": {"method": "r²SCAN", "program": "dft", "energy_above_hull_meV_per_atom": 0}, "notes_on_the_results": {"notes": ["By their coarse meshes of k-points, the list's energies can be several meV off.", "Spins are parallel out to 2.88 Å, and opposed in half of the Cr–Cr pairs at 2.97 Å and in half of the Mn–Mn pairs at 2.97 Å. The spins form alternating (100) layers, 3.0 Å apart.", "This is the lowest state found from 23 collinear starts. The list's distances and energies, per Cr or Mn atom, are from rougher runs with fewer k-points, on the structure relaxed from parallel spins. With the two compared states relaxed and with the full k-points, this state lies 89 meV per Cr or Mn atom below the state that parallel spins led to. Some spins of a parallel start turned over by themselves, so there is no relaxed parallel state to compare with. The list leaves out further states, from −10.7 up."]}}